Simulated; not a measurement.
{"formula": "BaSm2PtO5", "space_group": "P4/mbm", "property": "point defect", "of": {"defect": "Ba vacancy"}, "method": {"name": "HSE06 supercell at one k-point, with the atoms held where r²SCAN left them after a search in PBEsol, and corrected for its size", "program": "VASP 6.6.1, with our DFT code for the band gap and the permittivities, and pydefect 0.10.1 for the correction", "known_error": "This sort of defect wasn't checked systematically, but donors' levels deeper than 0.1 eV were 0.3 eV from measured ones on average, and anion vacancies' 0.5 eV; it binds localised holes less deeply than our study in r²SCAN, by up to 2 eV in the widest gaps."}, "notes": ["Charges from +2 to −2 were calculated, in a supercell of 72 atoms whose images lie 11.1 Å apart. There, at one mean-value k-point, away from Γ, VASP relaxed 22 defect structures with PBEsol, and then, with r²SCAN, the best at each charge that the defect held. A relaxation stops, often at its first step in the second functional, once it is predicted to gain under 4 meV more in the first or 8 meV in the second, and that gain is counted. One that runs out of steps may have up to 50 meV left. The size correction (after Kumagai and Oba) uses a static permittivity of 23 to 24 by axis.", "At a charge of 0 or above, the vacancy's holes can bond the anions around it in many ways. So further starting structures brought those anions together, or moved one towards the empty site. The most promising new structures, if any, were also relaxed in r²SCAN, and count where it finds them clearly lower. A still lower one isn't ruled out.", "In such a compound of Pt, HSE06's gap may be too wide as well as too narrow, and the levels' depths err with it.", "The remaining notes are on the crystal's structure and ground state.", "Sm is calculated as trivalent, with its 4f electrons held in the core, so their moment and levels are left out. Its PAW file is pslibrary's, regenerated with an added f projector that was set by agreement with VASP.", "Sm's empty 4f level may really lie below the conduction band, and narrow the gap.", "The gap in r²SCAN is usually too narrow, unless a real 4f level lies inside it.", "With spin–orbit coupling a gap in r²SCAN is usually too narrow, so it needn't be nearer the real one than the gap without.", "The ground state's values with spin–orbit coupling are our DFT code's without it, plus the changes that VASP finds in r²SCAN, since our DFT code can't add it with our PAW files that hold 4f electrons in the core."], "caution": "The crystal's structure or ground state is in some doubt; see the notes after the results.", "structure": {"cell": {"a": 6.683, "c": 5.915}, "sites": [["Ba", "2a", 0, 0, 0], ["Sm", "4h", 0.1734, 0.6734, 0.5], ["Pt", "2d", 0, 0.5, 0], ["O", "2b", 0, 0, 0.5], ["O", "8k", 0.3603, 0.8603, 0.256]], "relaxed_in": "r²SCAN", "starting_structure": "a measured one from the Crystallography Open Database"}, "values": {"host_band_gap_eV": 3.9, "stable_charges": [0, -1, -2], "further_charges_may_be_stable": true, "transition_levels": [{"charges": "0/-1", "above_valence_band_eV": null, "below_conduction_band_eV": null}, {"charges": "-1/-2", "above_valence_band_eV": 0.62, "below_conduction_band_eV": 3.28}]}, "ground_state": {"method": "r²SCAN", "program": "our DFT code", "energy_above_hull_meV_per_atom": 0, "magnetic_order_without_4f_moments": "none"}, "notes_on_the_results": {"notes": ["VASP then ran HSE06 on two of the defect's structures and on the perfect cell, with the atoms held. Those are the states that were stable in r²SCAN or might become so, and the hybrid hasn't tested any other charge. The valence-band top is the perfect cell's highest level, moved by r²SCAN's step from its k-point to the true top, and the gap of 3.9 eV is HSE06's by our DFT code. These values leave out spin–orbit coupling, which narrows the ground state's gap by 0.14 eV. The 4f electrons of Sm are held in the core, so any band edge, level or trapping that they would bring is left out.", "As the Fermi level rises through the gap, the defect's charge goes from 0 to −1, then −2. (0/−1) isn't settled: at a charge of 0, a further hole may well be held like the one before it, but this method can't show by how much. (−1/−2) lies 0.62 eV above the valence-band top and 3.28 eV below the conduction-band bottom. It isn't known whether the defect can turn positive.", "Counting from the valence-band top, the study from r²SCAN's energies, in the same gap, has (0/−1) not settled; (−1/−2) at 0.84 eV. That study's energy at a charge of −1 isn't plain r²SCAN's, whose self-interaction tends to spread a carrier. The trapped hole's energy is taken from its orbital, as calculated in the same structure without that carrier.", "At a charge of −2, its 10 nearest O (at first 2.96 to 2.99 Å away) move about 0.1 Å outwards, and its 4 nearest Pt (at first 3.34 Å away) move by under 0.05 Å on average. At a charge of −1, with one unpaired electron and 72% of the atoms' spin on one Pt and one O, its 10 nearest O (at first 2.96 to 2.99 Å away) move about 0.1 Å outwards, and its 4 nearest Pt (at first 3.34 Å away) move by under 0.05 Å on average.", "With self-interaction taken out, the study in r²SCAN traps a hole 0.84 eV from the valence-band top, at a charge of −1. Methods can differ by half an eV or more on such a carrier, even on one structure.", "The remaining notes are on the crystal's structure and ground state.", "The ground state's band edges weren't searched for again with spin–orbit coupling, so its gap with that may be too wide."]}, "run_times": {"this_property": ["Our DFT code, r²SCAN single point (18 atoms, 36 k-points): 8 s on 4 vCPUs (AMD EPYC).", "Our DFT code, HSE06 single point with band energies (18 atoms, 36 k-points, bands at 3 k-points): 2.1 min on 16 vCPUs (AMD EPYC).", "Our DFT code, r²SCAN single point with band energies (18 atoms, 5×5×5 k-mesh, bands at 4 k-points): 15 s on 4 vCPUs (AMD EPYC).", "Our DFT code, r²SCAN DFPT Γ-point phonons, permittivity and Born charges with their ground state (18 atoms, 36 k-points, 128-point k-mesh for the field's response in a reduced basis): 4.1 min on 16 vCPUs (AMD EPYC).", "pydefect, finite-size charge corrections, 31 runs: 2 to 3 s each on 4 vCPUs, summing to 77 s.", "Its runs, timed or not, include those on the perfect crystal, and the semilocal search for the defect's structures."]}}